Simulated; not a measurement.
{"title": "HF breaking its H–F bond, on bare C54-TiSi₂(001)", "sort": "an etchant's dissociation", "process": "chemical etching, by neutral molecules or atoms in a vacuum, with no ions, light or solvent", "equation": "the surface + HF(g) → F (on 1 Ti) + H (on 1 Si)", "notation": "A star marks an atom that is bound to the rest of the solid, a dot a dangling bond, and (g) one molecule or atom in the gas.", "surface": "bare C54-TiSi₂(001).", "molecules": ["HF, hydrogen fluoride"], "series": [{"series": "A molecule breaks one of its bonds on a bare surface (the surface: bare C54-TiSi₂(001))", "what_changes": "the etchant", "here": "HF"}, {"series": "A molecule breaks one of its bonds on a bare surface (the etchant: HF)", "what_changes": "the surface and its site", "here": "bare C54-TiSi₂(001)"}], "method": {"slab": "The slab was cut from the bulk crystal, with 4 atomic layers. The lowest 2 are held at the bulk's places. For this record DFT relaxed all but the 48 held atoms of the slab's 96 (Ti₃₂Si₆₄), in a periodic cell of 12.55 by 12.62 Å at 98° (1.57 nm²) that is 22.5 Å high.", "dft": "Plane-wave PAW DFT, with a cutoff of 570 eV (around which the plane waves fade out), a 3×3 mesh of k-points centred on Γ, Gaussian smearing of 0.2 eV and a dipole correction. Each gas is one molecule in a box, at the same cutoff. Structures were converged on r²SCAN+rVV10's own forces, to 0.03 eV/Å unless a doubt says otherwise, by our optimiser, in which a learned potential only chooses the next point. Each energy is then a single point with a search for lower electronic states, magnetic ones included. The values in rev-vdW-DF2 and RPBE are such single points on r²SCAN+rVV10's structures, and not those methods' own minima or saddles. RPBE has no dispersion term, so can put a state that dispersion binds, as it does a large adsorbed molecule, far too high.", "search": "Paths were searched with the potential PET-MAD (PET-MAD-S 1.6, learned from r²SCAN without spin), with D3(BJ) added. From 14 choices of reacting atoms it relaxed 99 poses with the bonds half made, tried to climb from 16 of them to saddles, and drove the bonds from 10 other starts, and found 21 paths, repeats included. The choices were of these sorts: with F drawn to Si and H to Si; with F drawn to Ti and H to Si; with F drawn to Si and H to Ti. 7 of the lowest paths were then tried in DFT. The record gives one that runs downhill from the gas if there is one, and otherwise the lowest, preferring those without side reactions. Each saddle has a negative curvature in DFT, and was followed down on both sides. A lower path, or another reaction altogether, may exist. Any barrier between the gas and the path's start wasn't searched for in DFT. Beside those counts, a second search from 40 new starts, with another learned potential, offered DFT one further path. The lowest product was sought from poses of the whole gas, and then by 394 relaxations in another learned potential, with the fragments set down at random sites or as in like cases' products. DFT relaxed 4 of the forms that those searches gave. The times that are listed leave out those searches' runs on the potentials.", "zero_point_terms": "They are harmonic, from the vibrations of 5 atoms at and around the reacting bonds, with all the others held.", "warnings": "The optimiser's points go through the program's interface for dynamics, which can warn of a trajectory's energy whenever the search jumps to an unrelated structure. A real change of electronic state at a given structure shows against its single point, and is then listed as a doubt."}, "known_errors": ["This sort of step hasn't been checked against measurements. Where 17 saddles from the same search were set against experiments, mostly for small molecules on silicon and metals, r²SCAN+rVV10's energy from the gas was off by 0.38 eV on average (70% of their mean size), and too low in 16. In a related check of 14 measured bonds of H, O, Cl and I atoms to metals, r²SCAN+rVV10 overbound by a mean 12% (28% in the four with a halogen), where RPBE erred by 5%.", "In a random 44 steps with a whole barrier, a harder search from another seed moved that by a mean 0.04 eV (3%), and lowered no highest saddle by over 0.05 eV, but in two it found only a barrier 0.3 or 0.5 eV (5 or 48%) higher. Of eight with a partial or stray path, it lowered one by 1.05 eV (75% of those barriers' mean). Of 11 with no barrier, it gave a saddle in one. ", "Energies are electronic ones, extrapolated to no smearing, with no zero-point, thermal or entropy terms and no spin–orbit coupling. They hold for this slab and coverage, and the slab's size wasn't varied for this case."], "doubts": ["Some of these results are doubtful; see the notes after them."], "reacting_bonds": {"mechanism_searched": "One H–F bond parts. The halves were drawn towards open atoms of the surface, but are free to end anywhere, or to part further.", "site_and_mechanism": "with F drawn to Ti and H to Si", "bonds_to_break": ["F97–H98"], "pairs_that_the_search_drew_together": ["Ti73–F97", "Si93–H98"]}, "outcome": "One saddle was found on the path. The lowest product found is F (on 1 Ti) + H (on 1 Si and 1 Ti).", "values": [{"quantity": "barrier", "definition": "The energy of the saddle less that of the path's start.", "eV": {"r²SCAN+rVV10": 0.03, "rev-vdW-DF2": 0.02, "RPBE": 0.05}, "agreement": "The slab's 2 methods with dispersion span 0.01 eV.", "zero_point_term_to_add_eV": {"r²SCAN+rVV10": -0.1}}, {"quantity": "saddle's energy from the gas", "definition": "The energy of the saddle less that of the reactants apart. It's negative where the saddle lies below the gas's level.", "eV": {"r²SCAN+rVV10": -0.7, "rev-vdW-DF2": -0.61, "RPBE": -0.27}, "agreement": "The slab's 2 methods with dispersion agree on the sign, and span 0.09 eV, or 13% of r²SCAN+rVV10's value. RPBE, without dispersion, has the same sign as r²SCAN+rVV10.", "zero_point_term_to_add_eV": {"r²SCAN+rVV10": -0.08}}, {"quantity": "reverse barrier", "definition": "The energy of the saddle less that of the path's end.", "eV": {"r²SCAN+rVV10": 1.49, "rev-vdW-DF2": 1.43, "RPBE": 1.43}, "agreement": "The slab's 2 methods with dispersion span 0.06 eV, or 4% of r²SCAN+rVV10's value.", "zero_point_term_to_add_eV": {"r²SCAN+rVV10": -0.07}}, {"quantity": "adsorption energy", "definition": "The energy of the path's start less that of the reactants apart. It's negative where the gas binds, before it reacts. Only places near the reacting sites were searched.", "eV": {"r²SCAN+rVV10": -0.73, "rev-vdW-DF2": -0.63, "RPBE": -0.32}, "agreement": "The slab's 2 methods with dispersion agree on the sign, and span 0.10 eV, or 14% of r²SCAN+rVV10's value. RPBE, without dispersion, has the same sign as r²SCAN+rVV10.", "zero_point_term_to_add_eV": {"r²SCAN+rVV10": 0.02}}, {"quantity": "reaction energy", "definition": "The energy of the path's end less that of the reactants apart. It's negative where the step releases energy. The product is the minimum in which this path ends, and may not be the lowest.", "eV": {"r²SCAN+rVV10": -2.19, "rev-vdW-DF2": -2.04, "RPBE": -1.69}, "agreement": "The slab's 2 methods with dispersion agree on the sign, and span 0.15 eV, or 7% of r²SCAN+rVV10's value. RPBE, without dispersion, has the same sign as r²SCAN+rVV10.", "zero_point_term_to_add_eV": {"r²SCAN+rVV10": 0.0}}, {"quantity": "reaction energy to the lowest product found", "definition": "The energy of the same bond's splitting, to the lowest product of a separate search over sites and conformers, which a learned potential proposed and DFT relaxed. No path to that product was calculated. This case's series take this value. In it F97 is bonded to Ti73; H98 is bonded to Si81 and Ti77.", "eV": {"r²SCAN+rVV10": -2.3, "rev-vdW-DF2": -2.17, "RPBE": -1.78}, "agreement": "The slab's 2 methods with dispersion agree on the sign, and span 0.13 eV, or 6% of r²SCAN+rVV10's value. RPBE, without dispersion, has the same sign as r²SCAN+rVV10."}], "rate_constants": {"about": "log₁₀ of rates in s⁻¹ over one saddle at one site, by harmonic transition-state theory. Each takes its method's energies, and r²SCAN+rVV10's quantum vibrations of the atoms that the zero-point terms cover, with those under 50 cm⁻¹ raised to that. The spread is that of the methods with dispersion. It isn't the whole error, since tunnelling, other paths, anharmonic motion and the other atoms' entropy are left out. None is given where a barrier is too low for the theory, or from a molecule that the method binds by under 3kT. They haven't been checked against measurements, and aren't rates of growth or etching.", "tables": [{"of": "Backwards from the path's end over the saddle.", "rates": [{"celsius": 25, "log10_per_second": {"r²SCAN+rVV10": -11.3, "rev-vdW-DF2": -10.1, "RPBE": -10.2}, "spread_in_decades": 1.2}, {"celsius": 250, "log10_per_second": {"r²SCAN+rVV10": -0.8, "rev-vdW-DF2": -0.1, "RPBE": -0.2}, "spread_in_decades": 0.7}, {"celsius": 600, "log10_per_second": {"r²SCAN+rVV10": 4.8, "rev-vdW-DF2": 5.2, "RPBE": 5.2}, "spread_in_decades": 0.4}]}]}, "states": {"about": "All of these are r²SCAN+rVV10's, unless a key names another method. An atom's number is its place in the cell, and a bonded neighbour is any atom within about 1.3 times the sum of the covalent radii, which at a saddle can be a mere contact. Energies count from the surface before the step, with any arriving gas far away. An imaginary wavenumber is from DFT's curvature along a direction that the optimiser's model gave, so its size is a lower limit. Stiff vibrations are the harmonic ones above 1300 cm⁻¹, of the atoms around the reacting bonds alone. Bader's charges are left out where their basins were doubtful, and on a slab with covalent bonds between like atoms, where their signs can mislead. Löwdin's are on another scale, and are too positive by the electrons that their orbitals miss, as their mean shows. Where a molecule has no bound empty level, its LUMO is a state of its box. A d band's centre is taken from 10 eV below the Fermi level to 5 eV above. The dipole is the whole cell's, and is positive where its positive end is on top.", "in_order": [{"state": "the surface before the step", "is": "a minimum", "bonded_neighbours_Å": {"Ti73": "8 Si at 2.51 to 2.86", "Si93": "Si81 2.51, Si69 2.60, Si87 2.73, Si83 2.83, Ti49 2.55, Ti73 2.70, Ti77 2.80, Ti79 2.80"}, "loewdin_charges_e": {"Ti73": 0.61, "Si93": -0.18, "mean of all atoms": 0.08}, "work_function_eV": 3.84, "d_band_centres_from_the_fermi_level_eV": {"Ti73": 0.67}, "dipole_e_Å": 0.05}, {"state": "the arriving gas", "is": "a molecule of HF", "lengths_Å": {"F97–H98": 0.92}, "stiff_vibrations_per_cm": [4095], "bonded_neighbours_Å": {"F97": "H98 0.92", "H98": "F97 0.92"}, "loewdin_charges_e": {"F97": -0.46, "H98": 0.53, "mean of all atoms": 0.04}, "homo_lumo_gap_eV": {"r²SCAN+rVV10": 9.73}}, {"state": "the path's start", "is": "a minimum", "energy_eV": -0.73, "lengths_Å": {"F97–H98": 0.99, "Ti73–F97": 2.19, "Si93–H98": 2.32}, "stiff_vibrations_per_cm": [2757], "bonded_neighbours_Å": {"Ti73": "F97 2.19, 8 Si at 2.55 to 2.91", "Si93": "Si81 2.51, Si87 2.65, Si69 2.71, Ti49 2.57, Ti73 2.72, Ti77 2.73, Ti79 2.89", "F97": "H98 0.99, Ti73 2.19", "H98": "F97 0.99"}, "loewdin_charges_e": {"Ti73": 0.68, "Si93": -0.28, "F97": -0.41, "H98": 0.42, "mean of all atoms": 0.07}, "work_function_eV": 3.89, "dipole_e_Å": 0.0}, {"state": "the saddle", "is": "a saddle", "energy_eV": -0.7, "lengths_Å": {"F97–H98": 1.12, "Ti73–F97": 2.08, "Si93–H98": 1.97}, "imaginary_wavenumber_per_cm": 718, "bonded_neighbours_Å": {"Ti73": "F97 2.08, 8 Si at 2.56 to 2.93", "Si93": "Si81 2.56, Si87 2.63, Si69 2.74, Ti49 2.59, Ti73 2.72, Ti77 2.73, Ti79 2.92", "F97": "H98 1.12, Ti73 2.08", "H98": "F97 1.12"}, "loewdin_charges_e": {"Ti73": 0.72, "Si93": -0.26, "F97": -0.44, "H98": 0.3, "mean of all atoms": 0.07}, "work_function_eV": 4.0, "dipole_e_Å": -0.1}, {"state": "the path's end", "is": "a minimum", "energy_eV": -2.19, "lengths_Å": {"F97–H98": 2.78, "Ti73–F97": 1.8, "Si93–H98": 1.51}, "stiff_vibrations_per_cm": [2008], "bonded_neighbours_Å": {"Ti73": "F97 1.80, 8 Si at 2.63 to 3.00", "Si93": "H98 1.51, Si87 2.54, Si69 2.68, Si83 2.68, Ti79 2.67, Ti49 2.68, Ti77 2.87, Ti73 2.95", "F97": "Ti73 1.80", "H98": "Si93 1.51"}, "loewdin_charges_e": {"Ti73": 0.85, "Si93": -0.08, "F97": -0.45, "H98": -0.07, "mean of all atoms": 0.07}, "work_function_eV": 4.12, "dipole_e_Å": -0.21, "other_bonds_since_the_reactants": "Si81–Si93 parted"}]}, "structures": {"about": "Positions in Å of the reacting groups and the atoms that hold them, with the vacuum along +z. The minima and saddles are r²SCAN+rVV10's. The slab is periodic in its plane, so two bonded atoms may be printed a cell apart.", "the path's start": "Ti73 0.40 2.39 12.47; Si93 2.38 4.25 12.55; F97 0.62 2.63 14.63; H98 1.38 3.21 14.36", "the saddle": "Ti73 0.43 2.38 12.49; Si93 2.40 4.25 12.59; F97 0.69 2.69 14.53; H98 1.47 3.34 14.07", "the path's end": "Ti73 0.37 2.30 12.59; Si93 2.29 4.53 12.63; F97 0.34 2.31 14.38; H98 2.48 4.07 14.06"}, "notes_on_the_results": {"doubts": ["This four-layer slab takes a slight (2×1) distortion, which is calculated and not a measured one. This clean face is metastable. ", "By the path's end, Si81–Si93 parted too. The search didn't ask for that, and the energies include it.", "One of the potential's lowest adsorbed complexes reacted as DFT relaxed it, by this step or another, so there may be a way with no barrier."]}, "run_times": ["search for the step's paths with the learned potential PET-MAD and D3(BJ) (98 atoms): 2,191 s on 16 vCPUs (Intel Xeon).", "starts for a second search with the learned potential PET-MAD and D3(BJ) (98 atoms): 359 s on 8 vCPUs (AMD EPYC).", "searches for saddles and their ends with a learned potential, and not DFT (98 atoms): 12 s on one shared H100.", "single points on a second search's paths with the learned potential PET-MAD and D3(BJ) (98 atoms): 84 s on 4 vCPUs (AMD EPYC).", "r²SCAN+rVV10 relaxation, with the learned potential PET-MAD choosing the steps, 6 runs (96 to 98 atoms): 184 to 590 s each on 16 vCPUs (AMD EPYC, AMD EPYC 9755).", "r²SCAN+rVV10 single point, with a search for lower electronic states, 9 runs (96 to 98 atoms): 786 to 1,619 s each on 16 vCPUs (AMD EPYC, AMD EPYC 9755, Intel Xeon, Intel Xeon 6975P-C).", "r²SCAN+rVV10 relaxation of a molecule in the DFT code, with the learned potential PET-MAD choosing the steps (2 atoms): 11 s on 8 vCPUs (AMD EPYC).", "r²SCAN+rVV10 single point of a molecule in the DFT code, with a search for lower electronic states (2 atoms): 17 s on 8 vCPUs (AMD EPYC).", "r²SCAN+rVV10 search for saddles and their ends in the DFT code, with the learned potential PET-MAD choosing the steps (98 atoms): 5,843 s on 16 vCPUs (AMD EPYC).", "rev-vdW-DF2 single point, with a search for lower electronic states, 2 runs (96 to 98 atoms): 533 to 917 s each on 16 vCPUs (AMD EPYC 9755, Intel Xeon).", "RPBE single point, with a search for lower electronic states, 2 runs (96 to 98 atoms): 274 to 535 s each on 16 vCPUs (AMD EPYC, AMD EPYC 9755).", "rev-vdW-DF2 single point of a molecule in the DFT code, with a search for lower electronic states (2 atoms): 9 s on 8 vCPUs (AMD EPYC).", "RPBE single point of a molecule in the DFT code, with a search for lower electronic states (2 atoms): 6 s on 8 vCPUs (AMD EPYC).", "rev-vdW-DF2 single points on 3 structures in the DFT code, with a search for lower electronic states (98 atoms): 815 s on 16 vCPUs (AMD EPYC).", "RPBE single points on 3 structures in the DFT code, with a search for lower electronic states (98 atoms): 1,257 s on 16 vCPUs (Intel Xeon).", "r²SCAN+rVV10 force constants by finite differences in the DFT code, 4 runs (96 to 98 atoms): 1,115 to 2,305 s each on 16 vCPUs (AMD EPYC 9755).", "r²SCAN+rVV10 force constants by finite differences in the DFT code (2 atoms): 25 s on 8 vCPUs (AMD EPYC)."]}